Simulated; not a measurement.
{"formula": "CaSc2TiO6", "space_group": "R3", "property": "point defect", "of": {"defect": "N on O's site", "site": ["O", "9b", 0.0182, 0.3345, 0.1246]}, "method": {"name": "r²SCAN supercell at one k-point, searched from several starting structures in PBEsol, relaxed in VASP, given its energies by single points in our DFT code, corrected for its size, and set against HSE06's band edges", "program": "VASP 6.6.1 for the supercells' structures, with our DFT code for their energies, our DFT code for the band edges and the permittivity, and pydefect 0.10.1 for the correction", "known_error": "Twenty-four acceptors' levels were 0.26 eV from measured ones on average, and mostly too deep; formation energies were 0.5 eV off for Schottky and Frenkel pairs, nearly all in halides, and a like calculation of neutral oxygen vacancies was 0.8 eV off. All those tests but the oxygen vacancies' had VASP's energies for the supercells, and not our DFT code's. The cells weren't relaxed again in our DFT code, which would usually change the energies only slightly. A capture's relaxation and emission peak are more sensitive to that."}, "notes": ["Its structure at a charge of +1 isn't described here, and may differ by bonds that are broken or made. No charge more positive than +3 was calculated, though it may reach one, so a level may be missing, and the formation energy too high. Only the nearest neighbours are listed, so longer bonds may be left out. In such a compound of Ti, HSE06's gap may be too wide as well as too narrow, and the levels' depths err with it. The edges' error also passes into the formation energies of charged states, and of those with a shallow or localised carrier.", "The remaining notes are on the crystal's structure and ground state.", "In a wide-gap oxide of Ti, V, Nb, Ta, Mo or W, the gap in r²SCAN is typically 0 to 15% below the measured edge of absorption, by our tests."], "caution": "Some of these results are doubtful; see the notes after them.", "structure": {"cell": {"a": 5.356, "c": 14.302}, "sites": [["Ca", "3a", 0, 0, 0], ["Sc", "3a", 0, 0, 0.2195], ["Sc", "3a", 0, 0, 0.7236], ["Ti", "3a", 0, 0, 0.5177], ["O", "9b", 0.0182, 0.3345, 0.1246], ["O", "9b", 0.0786, 0.7088, 0.2828]], "relaxed_in": "r²SCAN", "starting_structure": "a calculated one from the Alexandria database"}, "values": {"host_band_gap_eV": 5.21, "stable_charges": null, "transition_levels": [{"charges": "+3/+2", "above_valence_band_eV": null, "below_conduction_band_eV": null}, {"charges": "+2/+1", "above_valence_band_eV": null, "below_conduction_band_eV": null}, {"charges": "+1/0", "above_valence_band_eV": null, "below_conduction_band_eV": null}, {"charges": "0/-1", "above_valence_band_eV": 1.94, "below_conduction_band_eV": 3.27}], "formation_energy_with_fermi_level_at_valence_band_top_eV": {"+3": null, "+2": null, "+1": null, "0": 2.49, "-1": 4.43}, "formation_energy_with_fermi_level_in_mid_gap_eV": 1.83, "growth_for_these_energies": {"favours_the_defect": "most", "chemical_potentials_from_elements_at_0_K_eV": {"N": -1.03, "O": -3.91}, "in_equilibrium_with": ["the phases into which the crystal would decompose, in its place", "N₂ gas at 1000 K and 1 bar", "solid Sc₂O₃ from the Materials Project", "solid CaTiO₃ from the Materials Project", "solid TiN from the Materials Project", "solid CaSc₂O₄ from the Materials Project"]}, "unpaired_electrons": {"+3": null, "+2": null, "+1": 0, "0": 1, "-1": 0}, "capture_of_a_carrier": {"charge_before": 0, "captures": "electron", "zero_phonon_line_eV": 3.27, "relaxation_energy_eV": 1.19, "mean_phonon_energy_meV": 60, "huang_rhys_factor": null, "classical_barrier_to_nonradiative_capture_eV": null, "emission_peak_if_radiative_eV": 2.08, "emission_width_at_300_K_eV": 0.69}}, "ground_state": {"method": "r²SCAN", "program": "our DFT code", "energy_above_hull_meV_per_atom": 74, "magnetic_order": "none"}, "notes_on_the_results": {"notes": ["Charges from +3 to −1 were calculated, in a supercell of 60 atoms whose images lie 9.5 Å apart. There, at one mean-value k-point, away from Γ, VASP relaxed 17 defect structures with PBEsol, and then, with r²SCAN, the best at each charge that the defect held. A relaxation stops, often at its first step in the second functional, once it is predicted to gain under 4 meV more in the first or 8 meV in the second, and that gain is counted. One that runs out of steps may have up to 50 meV left. The size correction (after Kumagai and Oba) uses a static permittivity of 21 to 22 by axis. Of two sites it is on the one that is lowest at a charge of −1, by 0.38 eV in PBEsol. Its other charges were started only there, and on another site its levels may differ.", "Aligned by the mean electrostatic potential, HSE06's valence-band top lies 0.70 eV below r²SCAN's, and its conduction-band bottom 0.61 eV above r²SCAN's, whose gap is 3.90 eV with the supercell's settings. Unless it is said below, a deep level stays put while those edges move, so its depth changes by that edge's shift.", "The formation energies and levels are from single points in our DFT code with r²SCAN, at the same k-point, on the structures that VASP relaxed: the perfect cell's and the defect's at charges of +3, +2, +1, 0 and −1. The elements' energies are our DFT code's too, as the chemical potentials are. The structures, the spins, the orbitals that decide which states count and the relaxation that follows a capture are VASP's. So are r²SCAN's own gap and band edges above, and the energy by which the perfect crystal traps a carrier, which therefore compares only roughly with the energies here.", "At a charge of −1, it has 1 Ti at 1.83 Å, 2 Sc at 2.09 to 2.18 Å and 1 Ca at 2.47 Å, where O had 1 Ti at 1.93 Å, 2 Sc at 2.11 to 2.21 Å and 1 Ca at 2.49 Å. At a charge of 0, with one unpaired electron and 74% of the atoms' spin on one N, it has 1 Ti at 2.00 Å, 2 Sc at 2.18 to 2.28 Å and 1 Ca at 2.53 Å, where O had 1 Ti at 1.93 Å, 2 Sc at 2.11 to 2.21 Å and 1 Ca at 2.49 Å. At a charge of +2, with one unpaired electron and 63% of the atoms' spin on one N, it has 1 O at 1.36 Å, 1 Sc at 2.16 Å and 1 Ca at 2.64 Å, where O had 1 Ti at 1.93 Å, 2 Sc at 2.11 to 2.21 Å and 1 Ca at 2.49 Å (of which 1 Sc is now 3.03 Å away and 1 Ti is now 2.14 Å away), and lies 0.7 Å off the site, and one O atom has moved 1.0 Å towards the defect's site. At a charge of +3, it has 2 O at 1.44 Å and 1 Ca at 2.61 Å, where O had 1 Ti at 1.93 Å, 2 Sc at 2.11 to 2.21 Å and 1 Ca at 2.49 Å (of which 2 Sc are now 2.48 to 3.37 Å away and 1 Ti is now 2.22 Å away), and lies 1.2 Å off the site, and 2 O atoms have moved 0.8 to 0.9 Å towards the defect's site.", "These energies put the crystal 74 meV per atom above its competing phases of other formulas, so it is taken as level with them, which narrows the chemical potentials' range or fixes them.", "At a charge of 0 the defect can capture an electron from the conduction-band bottom, which frees 3.27 eV. The atoms then move, by 1.9 amu^½ Å in mass-weighted distance, and give 1.19 eV to phonons, so the emission peaks at 2.08 eV. Of that relaxation, 0.39 eV is the correction for the cell's size, mostly for the ions' polarisation beyond it. The motion and its forces are only those within the cell. By the forces that set off that motion, the phonons' mean energy is 60 meV. That makes the band 0.63 eV wide at half its height in the cold, and 0.69 eV at 300 K. The classical barrier to capture and the Huang–Rhys factor are too sensitive to the small forces that were left on the initial structure to be given. Any error in HSE06's gap passes into these energies. Stiff modes rule the phonons' mean energy, so a Huang–Rhys factor made from it would be a lower bound. The electron is taken from its band's edge, though by this method it first traps itself in this crystal, by 0.83 eV, which would lower the zero-phonon line by as much. In our tests in GaN, this method's emission peaks were 0.15 to 0.9 eV too low.", "The closed shell at a charge of +1 came out unstable beside a stable open one, from whose structure it wasn't started. So a lower form or spin of it may have been missed, and its energy and levels aren't settled.", "These numbers aren't settled, and are only for information. With the Fermi level at the valence-band top, the formation energy came out at 0.70 eV at a charge of +1.", "N₂ and O₂ are taken as no richer than at 1000 K and 1 bar, and all else is at 0 K. With the Fermi level near enough to the valence-band top, or less than 0.78 eV below the conduction-band bottom, its energy is below zero, so it would form until it had pushed the Fermi level back. No growth is in equilibrium with so unstable a crystal. Its own atoms' chemical potentials are on average 0.07 eV higher than those that are used, and one element's may be many times that, which would shift the formation energies, but not the levels.", "With two or more holes, this defect may have a lower structure than the search found, since the atoms around it can then bond or move in more ways than were tried. So the values that this is likeliest to change aren't given, and the others are for the structures that were found."]}, "run_times": {"this_property": ["Our DFT code, r²SCAN single point (10 atoms, 98 k-points): 8 s on 4 vCPUs (Intel Xeon).", "Our DFT code, HSE06 single point with band energies (10 atoms, 50 k-points, bands at 3 k-points): 33 s on 16 vCPUs (AMD EPYC).", "Our DFT code, r²SCAN single point with band energies (10 atoms, 196 k-points, bands at 4 k-points): 16 s on 4 vCPUs (AMD EPYC).", "Our DFT code, r²SCAN DFPT Γ-point phonons, permittivity and Born charges with their ground state (10 atoms, 98 k-points, further k-points of its own for the field's response): 20 s on 16 vCPUs (AMD EPYC).", "pydefect, finite-size charge corrections, 20 runs: 2 to 3 s each on 4 vCPUs (AMD EPYC), summing to 45 s.", "Our DFT code, r²SCAN single point, 6 runs (60 atoms, 1 k-point): from 12 s to 38 s (spin-polarised, charged cell) on 4 vCPUs (Intel Xeon), summing to 2.2 min.", "Its runs, timed or not, include those on the perfect crystal, and any on an element, but not those behind its hull of competing phases."]}}